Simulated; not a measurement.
{"material": "amorphous Sm₀.₆Ti₀.₄O₁.₇ on GaN", "family": "amorphous insulators on GaN and silicon carbide", "design": {"channel": "GaN", "host": "Sm", "guest": "Ti", "share": 0.4, "nitrogen": 0}, "what": "one cell of amorphous Sm₀.₆Ti₀.₄O₁.₇", "formula": "Sm22Ti15O63", "method": "Quenched from the melt with the learned potential PET-MAD, which also gave the vibrations, and relaxed with its cell in r²SCAN (our DFT code). The gap with vibrations is from one snapshot, so its difference from the gap at rest is noisy. A gap is at Γ. It passes over one filled level for every 20 anions, and up to as many empty ones that are spread over fewer than ten atoms. The optical permittivity is from r²SCAN in VASP.", "check_against_measurements": {"summary": "Barriers for holes were compared with 18 photoemission values from three groups, mostly of simple oxides on GaN. A change of insulator within one group's values was 0.63 eV off, against 1.03 eV for predicting no change, but among the metal oxides alone it was hardly better than predicting no change. Barriers for electrons failed the same check (1.6 eV off, no better than no change), and oxynitrides, the interface's own dipole and the other properties are unchecked.", "properties": {"barrier for holes": {"bar": "missed, with an error in a change of 0.63 eV, where 0.5 was allowed and predicting no change gives 1.03", "least_change_taken_as_resolved": "0.65 eV"}}, "failed": {"barrier for electrons": "an error in a change of 1.63 eV, against a bar of 0.50 and 1.60 for predicting no change"}}, "known_limit": "Against 12 measured cases on GaN and SiC, ten of this method's conduction edges were within about 0.8 eV, as often high as low. MgO's was about 3 eV too low, and that of an oxide of Al and Ti 1.5 eV too high. So a change in the barrier for electrons between insulators was no better than predicting none. Where our DFT code holds a lanthanide's 4f shell in the core, it uses pslibrary's PAW files with an added f projector. That projector was set by agreement with VASP, so a repeat in VASP isn't wholly independent.", "caveats": ["The learned potential treated Sm as Y. DFT has Sm with its 4f shell in the core, so the edges leave out any 4f levels.", "By our own rule, a cell is partly crystallised if its cations' strongest Bragg peak is over half a perfect crystal's. Glassy ones have 0.15 to 0.4 of it, and some lie between.", "The hybrid's gaps of these glasses can miss those of real films by about 2 eV either way. Silica's is 9.9 eV against a measured 8.9 (Afanas'ev and Stesmans, 2000), and MgO's barriers on GaN are 2.3 eV for holes and 0.1 for electrons, against a measured 1.2 and 2.8 (Supardan and colleagues, 2019)."], "quench_ps": 15.0, "partly_crystallised": false, "density_g_cm3": 5.637, "optical_permittivity_zz": 4.123, "gap_ev": {"r2scan": 3.828, "hse06": 4.703, "dielectric_dependent_pbe0": 5.399, "dielectric_dependent_pbe0_with_vibrations": 5.517}, "cations": {"Sm": {"anions_around": 6.545, "median_bond_angstrom": 2.369}, "Ti": {"anions_around": 5.2, "median_bond_angstrom": 1.911}}, "largest_force_left_ev_angstrom": 0.054, "structure_from_learned_potential": {"lattice_angstrom": [[11.223, 0.0, 0.0], [0.0, 11.223, 0.0], [0.0, 0.0, 11.223]], "sites_fractional": [["Sm", 0.5966, 0.0084, 0.1773], ["O", 0.1264, 0.5511, 0.6125], ["O", 0.2275, 0.2415, 0.9691], ["Ti", 0.0197, 0.5672, 0.9937], ["Sm", 0.38, 0.0966, 0.9652], ["Ti", 0.0237, 0.4549, 0.2664], ["Ti", 0.5363, 0.3172, 0.0751], ["Sm", 0.1991, 0.6456, 0.7828], ["O", 0.5692, 0.5357, 0.5207], ["O", 0.4766, 0.3402, 0.6905], ["O", 0.3567, 0.1128, 0.3877], ["Sm", 0.7198, 0.5653, 0.0932], ["O", 0.5726, 0.847, 0.2814], ["O", 0.1959, 0.0412, 0.6443], ["O", 0.7513, 0.1864, 0.59], ["Ti", 0.6597, 0.8611, 0.9167], ["Sm", 0.2491, 0.6644, 0.4728], ["O", 0.4151, 0.7011, 0.1198], ["Sm", 0.0626, 0.2431, 0.0754], ["Ti", 0.2817, 0.3982, 0.9891], ["O", 0.1898, 0.0112, 0.8696], ["O", 0.8156, 0.5121, 0.6434], ["O", 0.9508, 0.5831, 0.1646], ["O", 0.6669, 0.0883, 0.7842], ["Ti", 0.7169, 0.7724, 0.3651], ["Sm", 0.992, 0.7272, 0.2867], ["O", 0.6793, 0.8156, 0.5151], ["O", 0.0744, 0.7533, 0.458], ["Ti", 0.5006, 0.1852, 0.3984], ["Sm", 0.4592, 0.6656, 0.9358], ["Sm", 0.0723, 0.1557, 0.7732], ["O", 0.116, 0.1193, 0.2216], ["Ti", 0.1455, 0.382, 0.6066], ["O", 0.3228, 0.5252, 0.8911], ["Sm", 0.9417, 0.0105, 0.2227], ["Sm", 0.1378, 0.8966, 0.0162], ["O", 0.9446, 0.2475, 0.9003], ["Sm", 0.7753, 0.9416, 0.681], ["O", 0.1323, 0.3283, 0.2717], ["O", 0.0527, 0.513, 0.8417], ["Sm", 0.8031, 0.1156, 0.9498], ["O", 0.991, 0.0476, 0.0332], ["O", 0.2191, 0.3014, 0.7216], ["O", 0.1598, 0.2516, 0.4994], ["O", 0.3314, 0.8023, 0.3498], ["Ti", 0.5898, 0.4801, 0.356], ["Sm", 0.6749, 0.6563, 0.6421], ["O", 0.9936, 0.3267, 0.659], ["O", 0.3063, 0.429, 0.5211], ["O", 0.9171, 0.1968, 0.3653], ["O", 0.7175, 0.3902, 0.3931], ["O", 0.5623, 0.9736, 0.9873], ["Ti", 0.4557, 0.7223, 0.2678], ["O", 0.8318, 0.8589, 0.2827], ["O", 0.6478, 0.7268, 0.0085], ["Ti", 0.0792, 0.1834, 0.3723], ["Sm", 0.3021, 0.4234, 0.3064], ["O", 0.3213, 0.7993, 0.8634], ["O", 0.8027, 0.9237, 0.891], ["O", 0.6307, 0.1328, 0.326], ["O", 0.6207, 0.4148, 0.194], ["O", 0.9454, 0.0357, 0.6927], ["O", 0.6849, 0.2651, 0.0345], ["O", 0.0837, 0.8711, 0.2015], ["O", 0.3729, 0.4028, 0.1214], ["O", 0.133, 0.447, 0.0551], ["Sm", 0.8821, 0.4155, 0.8085], ["O", 0.7758, 0.0794, 0.144], ["Sm", 0.8522, 0.3334, 0.5178], ["Sm", 0.2474, 0.9713, 0.2852], ["O", 0.8339, 0.6631, 0.4031], ["Sm", 0.0547, 0.9145, 0.5788], ["O", 0.2986, 0.9773, 0.0989], ["Sm", 0.3298, 0.1746, 0.6113], ["O", 0.09, 0.7089, 0.9635], ["O", 0.4781, 0.3453, 0.3688], ["O", 0.1529, 0.5642, 0.3106], ["Ti", 0.5527, 0.4083, 0.8324], ["O", 0.5746, 0.4887, 0.9781], ["O", 0.4811, 0.173, 0.1302], ["Ti", 0.4371, 0.4898, 0.6086], ["O", 0.4145, 0.5796, 0.3493], ["O", 0.4541, 0.2984, 0.9247], ["O", 0.8557, 0.54, 0.9567], ["O", 0.5429, 0.5551, 0.7569], ["O", 0.3978, 0.0443, 0.7615], ["O", 0.6286, 0.8062, 0.7678], ["O", 0.5206, 0.1571, 0.5578], ["Sm", 0.7598, 0.266, 0.2319], ["O", 0.6328, 0.6313, 0.2826], ["O", 0.197, 0.8091, 0.6637], ["Sm", 0.9515, 0.6251, 0.5552], ["O", 0.9715, 0.4537, 0.4182], ["O", 0.3564, 0.624, 0.6405], ["O", 0.6906, 0.3346, 0.7875], ["Ti", 0.6293, 0.204, 0.6838], ["O", 0.921, 0.3511, 0.1691], ["O", 0.8919, 0.7882, 0.6419], ["Ti", 0.28, 0.9308, 0.7586], ["O", 0.0825, 0.0207, 0.4129]]}, "structure_after_r2scan": {"lattice_angstrom": [[11.29, 0.369, -0.165], [0.369, 11.196, -0.034], [-0.165, -0.034, 11.745]], "sites_fractional": [["Sm", 0.6156, 0.9785, 0.1724], ["O", 0.111, 0.5604, 0.6101], ["O", 0.2231, 0.2442, 0.952], ["Ti", 0.0231, 0.573, 0.9911], ["Sm", 0.3957, 0.0887, 0.9533], ["Ti", 0.9784, 0.472, 0.2863], ["Ti", 0.5315, 0.3166, 0.0716], ["Sm", 0.1903, 0.6482, 0.7824], ["O", 0.5385, 0.5264, 0.5218], ["O", 0.474, 0.3393, 0.6988], ["O", 0.3729, 0.0985, 0.4043], ["Sm", 0.7248, 0.5275, 0.0975], ["O", 0.5799, 0.8258, 0.2883], ["O", 0.1957, 0.0524, 0.6491], ["O", 0.7621, 0.1812, 0.6202], ["Ti", 0.6733, 0.8445, 0.9161], ["Sm", 0.2441, 0.6669, 0.4807], ["O", 0.4139, 0.7123, 0.1303], ["Sm", 0.0706, 0.2565, 0.0726], ["Ti", 0.287, 0.3954, 0.9807], ["O", 0.2041, 0.0223, 0.8688], ["O", 0.8032, 0.5217, 0.6324], ["O", 0.9805, 0.5768, 0.1529], ["O", 0.654, 0.1052, 0.8021], ["Ti", 0.7306, 0.7404, 0.3382], ["Sm", 0.0235, 0.7288, 0.2659], ["O", 0.7243, 0.75, 0.4885], ["O", 0.065, 0.769, 0.4508], ["Ti", 0.5104, 0.1708, 0.4117], ["Sm", 0.4566, 0.6751, 0.9492], ["Sm", 0.0883, 0.1807, 0.7816], ["O", 0.1293, 0.1343, 0.226], ["Ti", 0.126, 0.3947, 0.5834], ["O", 0.3254, 0.5265, 0.8953], ["Sm", 0.9494, 0.0141, 0.2252], ["Sm", 0.1522, 0.9035, 0.0093], ["O", 0.9465, 0.2652, 0.9069], ["Sm", 0.7918, 0.9598, 0.7072], ["O", 0.0907, 0.3472, 0.2569], ["O", 0.0474, 0.5252, 0.8392], ["Sm", 0.808, 0.1322, 0.955], ["O", 0.9969, 0.0639, 0.0432], ["O", 0.2192, 0.3163, 0.6924], ["O", 0.1746, 0.2659, 0.4719], ["O", 0.3411, 0.7935, 0.3558], ["Ti", 0.5637, 0.4653, 0.3542], ["Sm", 0.6449, 0.6517, 0.6379], ["O", 0.9951, 0.3318, 0.6581], ["O", 0.2977, 0.4478, 0.51], ["O", 0.9116, 0.1973, 0.3572], ["O", 0.6886, 0.3673, 0.4079], ["O", 0.5586, 0.9432, 0.9818], ["Ti", 0.459, 0.7099, 0.2735], ["O", 0.8269, 0.8503, 0.2661], ["O", 0.6594, 0.713, 0.006], ["Ti", 0.0772, 0.1964, 0.3643], ["Sm", 0.2791, 0.4127, 0.3048], ["O", 0.3065, 0.8033, 0.8676], ["O", 0.8051, 0.927, 0.905], ["O", 0.6269, 0.1048, 0.3277], ["O", 0.5876, 0.4018, 0.2061], ["O", 0.9599, 0.0463, 0.7229], ["O", 0.6975, 0.2945, 0.0461], ["O", 0.107, 0.8833, 0.195], ["O", 0.3637, 0.3827, 0.1191], ["O", 0.1412, 0.4492, 0.0376], ["Sm", 0.8786, 0.4322, 0.8036], ["O", 0.7763, 0.0779, 0.1391], ["Sm", 0.8431, 0.3295, 0.5225], ["Sm", 0.2658, 0.9758, 0.2809], ["O", 0.8688, 0.6243, 0.3447], ["Sm", 0.0552, 0.9324, 0.5748], ["O", 0.3132, 0.9871, 0.0968], ["Sm", 0.3326, 0.1722, 0.602], ["O", 0.0873, 0.7152, 0.9691], ["O", 0.4619, 0.3256, 0.3744], ["O", 0.1417, 0.5684, 0.3311], ["Ti", 0.5425, 0.4162, 0.8392], ["O", 0.5601, 0.4843, 0.9865], ["O", 0.5151, 0.1623, 0.1109], ["Ti", 0.4197, 0.4785, 0.6095], ["O", 0.4105, 0.5613, 0.3295], ["O", 0.4506, 0.2983, 0.9257], ["O", 0.8612, 0.5384, 0.9632], ["O", 0.5402, 0.5604, 0.7731], ["O", 0.4038, 0.0248, 0.7527], ["O", 0.6486, 0.8086, 0.7662], ["O", 0.5354, 0.1575, 0.5665], ["Sm", 0.7369, 0.252, 0.2435], ["O", 0.6308, 0.6077, 0.2891], ["O", 0.2038, 0.8162, 0.6564], ["Sm", 0.9311, 0.6453, 0.5346], ["O", 0.9867, 0.4345, 0.4482], ["O", 0.3485, 0.6167, 0.6539], ["O", 0.6853, 0.3448, 0.7962], ["Ti", 0.6302, 0.2147, 0.6958], ["O", 0.8586, 0.4004, 0.2098], ["O", 0.9096, 0.8139, 0.637], ["Ti", 0.2786, 0.9338, 0.7548], ["O", 0.0904, 0.0356, 0.4069]]}, "run_times": ["r²SCAN and HSE06 on the channel's crystal in our DFT code (4 atoms): 11 s on 16 vCPUs (Intel Xeon).", "melt, quench and vibrations of the glass with PET-MAD, 6 runs (100 atoms): 1,470 to 1,981 s each on 4 vCPUs (AMD EPYC).", "r²SCAN relaxation of the glass in our DFT code, 6 runs (100 atoms): 334 to 703 s each on 16 vCPUs (Intel Xeon).", "levels of the glass in our DFT code, once with HSE06 and twice with dielectric-dependent PBE0, 6 runs (100 atoms): 313 to 449 s each on 16 vCPUs (AMD EPYC, Intel Xeon).", "melt and quench of the insulator on the channel with PET-MAD, 10 runs (285 atoms): 716 to 1,649 s each on 16 vCPUs (AMD EPYC, Intel Xeon).", "r²SCAN relaxation of the stack in our DFT code, 10 runs (375 atoms): 560 to 1,437 s each on 16 vCPUs (AMD EPYC, Intel Xeon)."]}